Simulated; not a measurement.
{"formula": "Mg2Pd4Cu2B", "space_group": "I4/mmm", "property": "Bader charges", "method": {"name": "r²SCAN, with Bader's analysis of the density", "program": "our DFT code", "known_error": "In our tests on over 100 crystals, our DFT code's and VASP's mean charges of an element differed by 0.01 e in the median, and by about 0.3 e at most, in perchlorates, where our DFT code's match a calculation with all the electrons."}, "notes": ["A Bader charge is not an oxidation state: in a salt it's usually smaller, and in an alloy it also counts how the atoms share the space.", "Our own script averages the atoms' charges, and gives any maximum of the density on a bond between two like atoms of a non-metal or metalloid to those atoms.", "Electrons between the atoms, as in an electride, count as an atom's unless the density has a maximum there."], "values": {"mean_charges_e": {"Mg": 1.61, "Pd": -0.78, "Cu": -0.09, "B": 0.09}, "mean_basin_volumes_Å3": {"Mg": 5.6, "Pd": 19.6, "Cu": 13.8, "B": 6.6}}, "structure": {"cell": {"a": 5.698, "c": 7.639}, "sites": [["Mg", "4d", 0, 0.5, 0.25], ["Pd", "8h", 0.2553, 0.2553, 0], ["Cu", "4e", 0, 0, 0.2659], ["B", "2a", 0, 0, 0]], "relaxed_in": "r²SCAN", "starting_structure": "a calculated one from the Alexandria database"}, "ground_state": {"method": "r²SCAN", "program": "our DFT code", "energy_above_hull_meV_per_atom": 13, "magnetic_order": "none"}, "run_times": {"this_property": ["Our DFT code, r²SCAN single point with Bader charges (9 atoms, 9×9×9 k-mesh): 33 s on 4 vCPUs (AMD EPYC)."]}}